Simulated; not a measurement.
{"formula": "Cs2LiMo3F12", "space_group": "R-3m", "property": "Bader charges", "method": {"name": "r²SCAN+U (U = 2.7 eV on Mo), with Bader's analysis of the density", "program": "our DFT code", "known_error": "In our tests on over 100 crystals, our DFT code's and VASP's mean charges of an element differed by 0.01 e in the median, and by about 0.3 e at most, in perchlorates, where our DFT code's match a calculation with all the electrons."}, "notes": ["A Bader charge is not an oxidation state: in a salt it's usually smaller, and in an alloy it also counts how the atoms share the space.", "Our own script averages the atoms' charges, and gives any maximum of the density on a bond between two like atoms of a non-metal or metalloid to those atoms.", "The remaining notes are on the crystal's structure and ground state.", "The gap in r²SCAN+U may be too narrow, but a U on Mo or W can also open a gap in a crystal that is really a metal.", "r²SCAN+U can choose the wrong magnetic order, or give one to a crystal that really has none."], "caution": "The crystal's structure or ground state is in some doubt; see the notes after the results.", "structure": {"cell": {"a": 7.594, "c": 18.518}, "sites": [["Cs", "6c", 0, 0, 0.3604], ["Li", "3a", 0, 0, 0], ["Mo", "9d", 0.5, 0, 0.5], ["F", "18h", 0.1293, 0.8707, 0.939], ["F", "18h", 0.1337, 0.8663, 0.1957]], "relaxed_in": "r²SCAN+U (U = 2.7 eV on Mo)", "starting_structure": "a calculated one from the Alexandria database"}, "values": {"mean_charges_e": {"Cs": 0.95, "Li": 0.93, "Mo": 2.17, "F": -0.78}, "mean_basin_volumes_Å3": {"Cs": 39.4, "Li": 3.0, "Mo": 12.9, "F": 15.5}}, "ground_state": {"method": "r²SCAN+U", "program": "our DFT code", "energy_above_hull_meV_per_atom": 10, "magnetic_order": "ferromagnetic", "kind_of_order_is_decided_in_this_method": false}, "notes_on_the_results": {"notes": ["The remaining notes are on the crystal's structure and ground state.", "The magnetic order is undecided, since the lowest states are too close to rank with confidence."]}, "run_times": {"this_property": ["Our DFT code, r²SCAN+U single point with Bader charges (18 atoms, 128 k-points, spin-polarised): 36 s on 16 vCPUs (Intel Xeon)."]}}